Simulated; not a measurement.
{"formula": "Ca3CuIrO6", "space_group": "C2/c", "property": "surface energy and band edges", "of": {"face": "(0 1 0)", "termination": "Ca2O2, with Ca at 0.25 Å beneath it as cut"}, "method": {"name": "r²SCAN on a slab, with HSE06 for the band edges that are marked so", "program": "dft", "known_error": "Magnets with a gap are untested, and on ten faces of other crystals ionisation energies were on average 0.8 eV too low in r²SCAN and 0.4 eV off in HSE06, and up to 1.7 and 1.1 too low."}, "notes": ["The slab was started in the crystal's magnetic order, and no other was tried at the face.", "The moments are sizes, for each element's outermost atoms, however deep those lie. Each is within a sphere whose radius is about 0.4 of its atom's shortest bond, so a change in that bond at the face changes the value by that alone.", "The cut breaks 27.6 Ca–O (2.34 to 2.68 Å) bonds per nm², for the two new faces together.", "The slab's atoms weren't shaken in DFT, so any distortion that orders the orbitals at the face may have been missed. In our tests with a U on six faces whose ions have a choice of orbitals, shaking lowered two surface energies, by 12 and 23%.", "The slab is bare and stoichiometric. A learned potential (PET-OMat) chose its cut and starting positions, from which r²SCAN relaxed it, with its middle held. A reconstruction may have been missed.", "The remaining notes are on the crystal's structure and ground state.", "r²SCAN binds monovalent Cu in oxides too weakly against divalent Cu and the metal, by about 0.1 eV for each Cu atom in our test against measurement. So it makes Cu₂O unstable against CuO and Cu, though the real one is stable.", "The ground state's two gaps alone don't show whether spin–orbit coupling has inverted the bands.", "With spin–orbit coupling a gap in r²SCAN is usually too narrow, unless the bands are inverted, so it needn't be nearer the real one than the gap without.", "The magnetic orders were compared without spin–orbit coupling, which is strong on Ir, and can change which is lowest.", "r²SCAN can choose the wrong magnetic order, or give one to a crystal that really has none."], "caution": "Some of these results are doubtful; see the notes after them.", "structure": {"cell": {"a": 8.982, "b": 9.308, "c": 6.458, "beta": 89.89}, "sites": [["Ca", "4e", 0, 0.0994, 0.25], ["Ca", "8f", 0.1887, 0.4228, 0.3775], ["Cu", "4e", 0, 0.6836, 0.25], ["Ir", "4c", 0.25, 0.25, 0], ["O", "8f", 0.0541, 0.3482, 0.0426], ["O", "8f", 0.1428, 0.0685, 0.934], ["O", "8f", 0.2154, 0.3183, 0.7054]], "relaxed_in": "r²SCAN", "starting_structure": "a measured one from the Crystallography Open Database", "slab": {"atoms": 110, "thickness_A": 23.3, "surface_cell": {"a": 6.46, "b": 8.98, "gamma": 90.1}}}, "values": {"surface_energy_J_per_m2": 1.05, "ionisation_energy_eV": 3.11, "electron_affinity_eV": 2.79, "ionisation_energy_hse06_eV": 3.84, "electron_affinity_hse06_eV": 2.25, "gap_at_face_eV": 0.32, "tensile_surface_stress_averaged_over_directions_N_per_m": 2.1, "outer_atoms_move_out_from_slab_middle_A": {"Ca": -0.19, "O": -0.04}, "moment_within_spheres_of_topmost_atoms_μB": {"Cu": 0.62, "Ir": 0.42}, "their_moment_within_spheres_in_the_crystal_μB": {"Cu": 0.6, "Ir": 0.44}}, "ground_state": {"method": "r²SCAN", "program": "dft", "energy_above_hull_meV_per_atom": 38, "magnetic_order": "antiferromagnetic"}, "notes_on_the_results": {"notes": ["The values leave out spin–orbit coupling, which takes the crystal's gap from 0.32 to 0.19 eV, and can move both band edges. If it inverts the bands, the real face may have states that cross the gap.", "The remaining notes are on the crystal's structure and ground state.", "Without a U, the gap in r²SCAN of a compound with moments on an open d shell can be several times too narrow."]}, "run_times": {"this_property": ["The learned potential PET-OMat, first guess at the structure, which DFT may not use (22 atoms): 9 s on 4 vCPUs (AMD EPYC).", "The learned potential PET-OMat, screening and relaxations of candidate slabs, 3 runs (at most 96 atoms): from 97 s (1 face) to 13 min (15 faces) on 16 vCPUs (AMD EPYC), summing to 21 min.", "r²SCAN relaxation in a fixed cell, 8 runs (spin-polarised, cell with vacuum): from 2.5 min (44 atoms, 16 k-points, 6 steps) to 7.5 min (110 atoms, 12 k-points, 6 steps) on 16 vCPUs (AMD EPYC), summing to 32 min.", "r²SCAN single point, 19 runs (spin-polarised): from 52 s (66 atoms, 6 k-points, cell with vacuum) to 19 min (66 atoms, 81 k-points, cell with vacuum) on 16 vCPUs (AMD EPYC), summing to 71 min.", "r²SCAN single point with band energies, 6 runs (spin-polarised): from 16 s (22 atoms, 32 k-points, bands at 1 k-point) to 12 min (110 atoms, 20 k-points, bands at 20 k-points, cell with vacuum) on 16 vCPUs (AMD EPYC), summing to 34 min.", "HSE06 single point with band energies (22 atoms, 32 k-points, bands at 1 k-point, spin-polarised): 2.2 min on 16 vCPUs (AMD EPYC).", "HSE06 single point, 4 runs (spin-polarised, cell with vacuum): from 3.8 min (44 atoms, 9 k-points) to 9.2 min (66 atoms, 6 k-points) on 16 vCPUs (AMD EPYC), summing to 24 min.", "Together these used 49 vCPU-hours.", "These runs were for 4 cuts of its faces together."]}}